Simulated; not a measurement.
{"formula": "Ca2Hf7O16", "space_group": "R-3", "property": "dielectric response", "method": {"name": "r²SCAN perturbation theory, at 0 K", "program": "dft", "known_error": "In our tests against measurements, in r²SCAN, electronic permittivities under 5, in transition metals' compounds, were typically 10% off (4 crystals), and static ones under 20 were 4% off (85, mostly measured at room temperature)."}, "notes": ["The indices and the reflectance, at normal incidence, hold well below the gap and above the vibrations, and the polarisability is by Clausius and Mossotti's relation. A single permittivity is a mean over directions, and the single index and the reflectance follow from the mean electronic permittivity. The principal indices are listed lowest first, and the birefringence is their spread.", "Tensors have x along a and y in the plane of a and b, and a Born tensor is that of the atom at its site's listed position, with a row for each direction of the field. An element's sites are numbered in the structure's order.", "The listed frequencies are harmonic, at Γ and transverse, with each degenerate set given once. Stability away from Γ wasn't calculated.", "The values leave out spin–orbit coupling.", "The remaining notes are on the crystal's structure and ground state.", "The gap in r²SCAN is typically 20 to 30% too narrow, by our tests."], "values": {"static_permittivity": 18.5, "electronic_permittivity": 4.24, "ionic_permittivity": 14.3, "refractive_index": 2.06, "principal_refractive_indices": [2.053, 2.053, 2.069], "birefringence": 0.016, "reflectance_below_the_gap": 0.12, "electronic_polarisability_Å3_per_formula_unit": 37.7, "static_permittivity_tensor": [[18.3, 0, 0], [0, 18.3, 0], [0, 0, 18.9]], "electronic_permittivity_tensor": [[4.21, 0, 0], [0, 4.21, 0], [0, 0, 4.28]], "born_charges_e": [{"site": "Ca", "mean": 2.48, "tensor": [[2.31, 0, 0], [0, 2.31, 0], [0, 0, 2.81]]}, {"site": "Hf1", "mean": 5.64, "tensor": [[5.64, -0.04, 0], [0.04, 5.64, 0], [0, 0, 5.65]]}, {"site": "Hf2", "mean": 5.01, "tensor": [[5.27, 0.67, 0.22], [0.66, 4.76, -0.26], [0.11, -0.23, 5.02]]}, {"site": "O1", "mean": -2.64, "tensor": [[-3.15, 0.16, 0], [-0.16, -3.15, 0], [0, 0, -1.63]]}, {"site": "O2", "mean": -2.49, "tensor": [[-2.9, -0.16, 0], [0.16, -2.9, 0], [0, 0, -1.67]]}, {"site": "O3", "mean": -2.59, "tensor": [[-1.86, 0.39, -0.53], [0.38, -2.39, 0.87], [-0.57, 0.94, -3.52]]}, {"site": "O4", "mean": -2.48, "tensor": [[-2.87, -0.3, 0.11], [-0.3, -2.3, 0.01], [-0.04, 0.04, -2.27]]}], "infrared_active_frequencies_cm-1": [101, 110, 119, 161, 166, 193, 203, 229, 244, 260, 274, 296, 327, 337, 381, 390, 456, 457, 483, 534, 582, 618, 650, 735], "permittivity_that_each_adds": [0.2, 0.26, 0.28, 0.07, 0.26, 0.52, 0.99, 1.07, 0.06, 1.8, 0.0, 3.57, 0.81, 2.13, 0.86, 0.43, 0.06, 0.35, 0.14, 0.01, 0.05, 0.22, 0.13, 0.01], "other_optical_frequencies_cm-1": [97, 130, 131, 151, 175, 177, 198, 199, 228, 283, 297, 316, 383, 388, 395, 411, 474, 495, 498, 594, 600, 623, 748, 799], "highest_polar_longitudinal_frequency_cm-1": 745}, "structure": {"cell": {"a": 6.327, "c": 26.355}, "sites": [["Ca", "6c", 0, 0, 0.3333], ["Hf", "3a", 0, 0, 0], ["Hf", "18f", 0.0016, 0.3725, 0.8859], ["O", "6c", 0, 0, 0.238], ["O", "6c", 0, 0, 0.4263], ["O", "18f", 0.0077, 0.2882, 0.9596], ["O", "18f", 0.0135, 0.2877, 0.1361]], "relaxed_in": "r²SCAN", "starting_structure": "a calculated one from the Materials Project"}, "ground_state": {"method": "r²SCAN", "program": "dft", "energy_above_hull_meV_per_atom": 3, "magnetic_order": "none"}, "notes_on_the_results": {"notes": ["Of the 14.3 that the ions add to the mean permittivity, 3.57 comes from the vibration at 296 cm⁻¹ (kinetic energy 75% O and 25% Hf), 2.13 from that at 337 cm⁻¹ (72% O and 24% Hf) and 1.80 from that at 260 cm⁻¹ (80% O and 18% Hf). The lowest vibration that adds 0.1 or more is at 101 cm⁻¹ (68% Hf, 20% Ca and 12% O), and adds 0.20. The polar vibrations' mean frequency, weighted by what each adds and taken over inverse squares, is 244 cm⁻¹.", "The lowest optical vibration's kinetic energy is 95% Hf, and the highest one's 98% O.", "The structure's symmetry forbids piezoelectricity."]}, "run_times": {"this_property": ["r²SCAN DFPT Γ-point phonons, permittivity and Born charges with their ground state (25 atoms, 32 k-points, 32-point k-mesh for the field's response in a reduced basis): 8.9 min on 16 vCPUs (AMD EPYC)."]}}